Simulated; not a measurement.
{"formula": "Ag5Au6Bi", "space_group": "Immm", "property": "Bader charges", "method": {"name": "r²SCAN, with Bader's analysis of the density", "program": "our DFT code", "known_error": "In our tests on over 100 crystals, our DFT code's and VASP's mean charges of an element differed by 0.01 e in the median, and by about 0.3 e at most, in perchlorates, where our DFT code's match a calculation with all the electrons."}, "notes": ["A Bader charge is not an oxidation state: in a salt it's usually smaller, and in an alloy it also counts how the atoms share the space.", "Our own script averages the atoms' charges, and gives any maximum of the density on a bond between two like atoms of a non-metal or metalloid to those atoms.", "Electrons between the atoms, as in an electride, count as an atom's unless the density has a maximum there.", "The values leave out spin–orbit coupling."], "values": {"mean_charges_e": {"Ag": 0.21, "Au": -0.27, "Bi": 0.58}, "mean_basin_volumes_Å3": {"Ag": 16.2, "Au": 19.8, "Bi": 21.0}}, "structure": {"cell": {"a": 4.148, "b": 8.402, "c": 12.667}, "sites": [["Ag", "2a", 0, 0, 0], ["Ag", "4i", 0, 0, 0.3251], ["Ag", "4j", 0.5, 0, 0.1665], ["Au", "4h", 0, 0.2648, 0.5], ["Au", "8l", 0, 0.2441, 0.1698], ["Bi", "2d", 0.5, 0, 0.5]], "relaxed_in": "r²SCAN", "starting_structure": "a calculated one from the Alexandria database"}, "ground_state": {"method": "r²SCAN", "program": "our DFT code", "energy_above_hull_meV_per_atom": 52, "magnetic_order": "none"}, "run_times": {"this_property": ["Our DFT code, r²SCAN single point with Bader charges (12 atoms, 400 k-points): 39 s on 4 vCPUs (AMD EPYC)."]}}